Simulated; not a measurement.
{"fragment": "N2", "formula": "N2", "covered_by": "Cl*, 6 in the cell, or 5.9 a nm²", "face": "Ru(0001)", "about": "Part of a network of reactions for the thermal atomic layer deposition of Ru on itself. The slab was cut from the crystal at rev-vdW-DF2's lattice (a = 2.711, c = 4.276 Å), and is 6.4 Å thick, with its lowest 50% of atoms held. In rev-vdW-DF2's tests of this slab with Cl, CO and an adatom, a finer k-mesh than the energies' moved an energy of adsorption by up to 0.01 eV (0.5%), a wider cell (where the site was the same) by 0.01 eV (0.6%), and more held layers by 0.07 eV (3.3%), where the percentages are of those energies' mean size.", "method": "Plane-wave PAW DFT in our DFT code. rev-vdW-DF2 made the structures and vibrations, from starts that learned potentials proposed, and r²SCAN+rVV10, optB88-vdW and RPBE are single points on those structures. optB88-vdW is close kin to rev-vdW-DF2, so their agreement shows little. RPBE has no dispersion, so it binds large fragments too weakly, to the slab and to each other. A star marks what is adsorbed. Energies are electronic, with no zero-point energy unless they say so. PET-MAD ran with D3 dispersion. The slab is Ru64, with its lowest 32 atoms held, in a cell of 1.02 nm² by 22.5 Å, with a dipole correction. Its k-mesh is 2×2 shifted for structures and 3×3 shifted for energies, which are extrapolated from a Gaussian smearing of 0.2 eV. Each energy had a search for lower electronic states. rev-vdW-DF2's also tested for a magnet, and the other methods have spin only where it found one. In a bond or a structure the slab's atoms are marked (s) and the layer's (l), and z is from the slab's highest atom under the layer alone. Atoms count as bonded within 1.22 times the sum of their covalent radii plus 0.1 Å, and hollows of different stacking aren't told apart. Wavenumbers are with the slab held still, so by the reduced mass the stretch of a bond to one of its atoms is too low, by up to about half where that atom is much the lighter. The layer is held still too, so the stretch of a heavy atom's bond to one of its light atoms can be several times too low. The layer's copies are spectators, and whatever the equation names is added to them. Every structure has that same count, which stay whole on the slab but are arranged anew, and its energy is taken against the layer alone, as its own search arranged it, which needn't be the lowest way. What is added can squeeze the spectators into the rest of a small cell, which can cost more than on a wide face at this coverage. Only a metal atom that is added, bare or in a complex, may bond to spectators, and not if one of its ligands is their like. Any other bond to one counts as another species, and so as another step. Whether such a layer would form, or last at a process's temperature, isn't tested here.", "the_layer_alone_in_rev-vdW-DF2": {"copies_by_their_bonds": {"Cl to 3 Ru": 4, "Cl to 2 Ru": 2}}, "known_errors": ["Against 9 binding energies of H, O and small molecules on Ru, Rh and Ir, derived from measurements, the mean absolute error was 0.33 eV (29% of the mean size) in rev-vdW-DF2, 0.49 (43%) in r²SCAN+rVV10, 0.33 (29%) in optB88-vdW and 0.29 (25%) in RPBE. In rev-vdW-DF2, all of them were too strong. RPBE's error is mostly that of NH₃ and two alkanes, which it binds too weakly or not at all. In rev-vdW-DF2, 7 differences between them of over 0.2 eV (0.61 on average) were 25% off, and 100% had the right sign. So rev-vdW-DF2 missed our pass mark (0.2 eV and 25%, with differences under 50% off and 85% right in sign). Trends between faces are barely tested. No measured case had a halogen, a precursor or a large ligand, or was on Mo or a compound.", "That check is of clean faces. Among spectators only two values were checked, water's binding among O on Ru and CO's barrier to burning among O on Rh (with 0.44 of a layer, against the measured 0.5), and the mean absolute error was 0.18 eV (20% of the mean size) in rev-vdW-DF2, 0.33 (37%) in r²SCAN+rVV10, 0.18 (21%) in optB88-vdW and 0.27 (30%) in RPBE. These are too few for a pass.", "A lower arrangement may exist. A fragment that is no step's reactant has seldom had such a start.", "Of 161 random states and tops on covered faces, a search twice as long from another seed found one lower by over 0.1 eV for 29 (18%), by 1.12 eV at most, and only a higher one for 25. It found one for 1 of the 2 that had none.", "In 14 random cases with no spin in the narrower cells, VASP's r²SCAN+rVV10 gave the saddles' heights over their two ends within 0.008 eV of this program's on average (1.0% of their mean size), and 0.04 eV at worst."], "search": "The learned potential PET-MAD relaxed 72 starts, and then 32 changes to the lowest. Another learned potential relaxed the lowest again. DFT relaxed 5 of the proposed structures.", "reaction": "N2(g) → N2*", "its_energy_eV": {"covered": {"rev-vdW-DF2": -0.78, "r²SCAN+rVV10": -0.85, "optB88-vdW": -0.82, "RPBE": -0.28, "range": "0.57 eV, 84% of their mean size (0.07 eV without RPBE)", "signs": "agree"}, "clean": {"rev-vdW-DF2": -0.74, "r²SCAN+rVV10": -0.84, "optB88-vdW": -0.73, "RPBE": -0.31}}, "rise_from_the_clean_face_eV": {"rev-vdW-DF2": -0.04, "r²SCAN+rVV10": -0.01, "optB88-vdW": -0.09, "RPBE": 0.03, "range": "0.12 eV, of values near zero (0.08 eV without RPBE)", "signs": "too near zero to tell"}, "in_rev-vdW-DF2": {"bonded": "N to 1 Ru", "bonded_on_the_clean_face": "N to 1 Ru", "bonds_to_the_slab_Å": {"N2–Ru(s)": [1.98]}, "own_bonds_Å": {"N1–N2": 1.12}, "bader_charge_e": -0.2, "bader_charges_e": {"N1": 0.06, "N2": -0.26}, "work_function_eV": {"the_layer_alone": 5.26, "with_it": 5.4}, "wavenumbers_cm-1": "72 73 327 339 341 2145", "to_the_nearest_spectators_Å": ["N2–Cl(l) 3.65", "N2–Cl(l) 3.66", "N2–Cl(l) 3.67"], "structure_Å": "N1 0.00 0.00 3.17; N2 0.00 0.00 2.05; Ru(s) 0.00 0.00 0.07; Cl(l) -0.76 -3.57 2.05; Cl(l) -2.71 2.45 2.05; Cl(l) 3.50 1.11 2.05"}, "run_times": ["a search for a fragment's layers with the learned potential PET-MAD (77 atoms): 969 s on 16 vCPUs (AMD EPYC).", "anneals by molecular dynamics, and relaxations with a learned potential, and not DFT (70 atoms): 92 s on one shared H100.", "relaxations with a learned potential, and not DFT, 2 runs (70 to 72 atoms): 1 to 3 s each on one shared H100.", "rev-vdW-DF2 relaxation of a slab in our DFT code, 9 runs (70 to 72 atoms): 33 to 353 s each on 16 vCPUs (AMD EPYC, Intel Xeon).", "rev-vdW-DF2 single point on a slab in our DFT code, with a search for lower electronic states, 3 runs (70 to 72 atoms): 41 to 492 s each on 16 vCPUs (AMD EPYC, Intel Xeon).", "a search for a fragment's poses with the learned potential PET-MAD (66 atoms): 91 s on 16 vCPUs (AMD EPYC).", "a search for a fragment's poses among spectators with the learned potential PET-MAD (72 atoms): 339 s on 16 vCPUs (Intel Xeon).", "r²SCAN+rVV10 single point on a slab in our DFT code, with a search for lower electronic states, 2 runs (70 to 72 atoms): 159 to 290 s each on 16 vCPUs (Intel Xeon).", "optB88-vdW single point on a slab in our DFT code, with a search for lower electronic states, 2 runs (70 to 72 atoms): 43 to 150 s each on 16 vCPUs (AMD EPYC, Intel Xeon).", "RPBE single point on a slab in our DFT code, with a search for lower electronic states, 2 runs (70 to 72 atoms): 26 to 38 s each on 16 vCPUs (AMD EPYC).", "rev-vdW-DF2 force constants of an adsorbate by finite differences in our DFT code (72 atoms): 193 s on 16 vCPUs (AMD EPYC)."]}